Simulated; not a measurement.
{"formula": "YFe5B2", "space_group": "Immm", "property": "electric field gradients and quadrupole couplings", "method": {"name": "r²SCAN", "program": "dft", "known_error": "In our tests on 74 crystals, none a known magnet or with a U, 83 quadrupole couplings lay typically 10% from the measured ones, but small ones can be far off, and in four salts with nearly degenerate d orbitals Fe's Mössbauer splittings were mostly 1.6 to 3 times too large."}, "notes": ["The gradients are for atoms at rest. Vzz is the tensor's principal value of largest size. A coupling is the size of eQVzz/h, for the isotope's tabulated quadrupole moment Q (Stone, IAEA, INDC(NDS)-0833, 2021). A site's number counts its element's sites in the structure's order.", "The gradients are those of the magnetic state, whose order, uneven filling of the orbitals or slight distortion can give a site a gradient or an asymmetry that the structure's symmetry forbids. Where it makes a site's atoms differ, the largest is given. An NQR line leaves out the hyperfine field of that order, which would split it.", "The remaining notes are on the crystal's structure and ground state.", "r²SCAN puts the magnetic metals Cr, Fe and Co too low in energy beside many of their compounds, so one that has been made can seem unstable, most of all where that element is among its competing phases.", "r²SCAN can give a metal moments that are too large, or that the real one lacks, and can choose the wrong order."], "caution": "Some of these results are doubtful; see the notes after them.", "values": {"sites": {"Y": {"Vzz_1e21_V_per_m2": 2.25, "asymmetry": 0.62}, "Fe1": {"Vzz_1e21_V_per_m2": 3.28, "asymmetry": 0.13}, "Fe2": {"Vzz_1e21_V_per_m2": -4.01, "asymmetry": 0.05}, "B": {"Vzz_1e21_V_per_m2": -0.25, "asymmetry": 0.73, "Vzz_axis": "along b", "isotope": "11B", "quadrupole_coupling_size_MHz": 0.249, "highest_NQR_line_MHz": 0.135}}}, "structure": {"cell": {"a": 3.275, "b": 6.608, "c": 8.703}, "sites": [["Y", "2a", 0, 0, 0], ["Fe", "2d", 0.5, 0, 0.5], ["Fe", "8l", 0, 0.1843, 0.3385], ["B", "4j", 0.5, 0, 0.2504]], "relaxed_in": "r²SCAN", "starting_structure": "a calculated one from the Alexandria database"}, "ground_state": {"method": "r²SCAN", "program": "dft", "energy_above_hull_meV_per_atom": 27, "magnetic_order": "ferromagnetic"}, "notes_on_the_results": {"notes": ["By Löwdin's projections, B's p orbital along the axis of Vzz holds 1.02 electrons, and the two across it 0.95 each on average. These counts move charge from anions to cations, so they compare only between sites with like neighbours, and to about 0.03 electron. In our tests an imbalance of under 0.2 electron followed the gradient poorly.", "At Y, Fe1 and Fe2, a coarser mesh of k-points may change the gradient by up to a quarter, or by 0.04 × 10²¹ V/m² where it is small."]}, "run_times": {"this_property": ["r²SCAN single point with electric field gradients, 2 runs (8 atoms, spin-polarised): 48 s (2,160 k-points) and 86 s (5,120 k-points) on 16 vCPUs (AMD EPYC).", "r²SCAN single point (8 atoms, 1,152 k-points, spin-polarised): 32 s on 16 vCPUs (AMD EPYC).", "Together these used 44 vCPU-minutes."]}}